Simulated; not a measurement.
{"formula": "KAg2SbS4", "space_group": "I-42m", "property": "relaxed structure and ground state", "method": {"name": "LDA", "program": "dft", "in_general": "The crystal is relaxed with density functional theory in a plane-wave PAW code, using LDA, the local density approximation, with spin. DFT starts from a learned potential's guess (PET-MAD or PET-OMat) where that lies near the starting structure, and from the starting structure too where the guess goes far. A few collinear magnetic orders are tried wherever a moment survives, and the relaxation keeps the starting symmetry unless such an order lowers it. All this is at 0 K, for perfectly ordered crystals, without zero-point energy, spin–orbit coupling, a Hubbard U or long-range dispersion forces.", "caveats": ["Its PAW files were made for PBE, and in tests two programs' LDA formation energies typically differed by 0.01 eV per atom, and by 0.02 in oxides."]}, "values": {"volume_Å3_per_atom": 23.6, "density_g_per_cm3": 4.44, "formation_energy_eV_per_atom": -0.373, "band_gap_eV": 0.21, "least_direct_gap_eV": 1.02, "magnetic_order": "none"}, "structure": {"cell": {"a": 6.624, "c": 8.604}, "sites": [["K", "2a", 0, 0, 0], ["Ag", "4d", 0, 0.5, 0.25], ["Sb", "2b", 0, 0, 0.5], ["S", "8i", 0.2047, 0.2047, 0.3415]], "relaxed_in": "LDA", "starting_structure": "a measured one from the Crystallography Open Database", "before_relaxation": {"space_group": "I-42m", "cell": {"a": 6.886, "c": 8.438}, "sites": [["K", "2a", 0, 0, 0], ["Ag", "4d", 0, 0.5, 0.25], ["Sb", "2b", 0, 0, 0.5], ["S", "8i", 0.199, 0.199, 0.342]]}}, "measured": ["Measured at an unlisted temperature: a = 6.886 Å and c = 8.438 Å (Schimek et al., Journal of Solid State Chemistry, 1996; COD 1509659). The relaxed volume is 5.6% smaller. In the measured cell, the relaxed fractional coordinates put every atom within 0.06 Å of its measured place."], "notes_on_the_results": {"notes": ["Relaxed KAg₂SbS₄: space group I-42m, 8 atoms in the primitive cell, 23.60 Å³ per atom, 4.44 g/cm³", "Neighbours: K has 8 S (4 at 3.08 and 4 at 3.51 Å) [distorted KS₈ triangular dodecahedron]. Ag has 4 S at 2.51 Å [AgS₄, with angles of 96 and 143°]. Sb has 4 S at 2.35 Å [SbS₄ tetrahedron]. S has 1 Sb at 2.35 Å, 2 Ag at 2.51 Å and 2 K at 3.08 and 3.51 Å. The shortest K–Ag distance is 3.95 Å and Ag–Sb 3.95 Å.", "Formation energy: −0.373 eV per atom, from bcc K (space group Im-3m), fcc Ag (space group Fm-3m), rhombohedral Sb (space group R-3m) and orthorhombic S₈ (space group Fddd).", "Magnetism: no moments survive from a start with parallel spins.", "Band gap (LDA): 0.21 eV, indirect, from the zone-boundary point k = (0, 0, 1) to Γ. The least direct gap is 1.02 eV, at the zone-boundary point k = (0, 0, 1). Here k is in the reciprocal axes of the conventional cell."]}, "run_times": {"this_calculation": ["LDA single point, 5 runs (8 atoms): from 3 s (75 k-points, light settings) to 19 s (6×6×6 k-mesh) on 4 vCPUs, summing to 46 s.", "LDA relaxation (8 atoms, 5×5×5 k-mesh, 7 steps): 16 s on 4 vCPUs (Intel Xeon).", "LDA single point with band energies, 2 runs (8 atoms, 5×5×5 k-mesh): 12 s (bands at 6 k-points) and 31 s (bands at 66 k-points) on 4 vCPUs (Intel Xeon).", "Together these used 7.0 vCPU-minutes."]}}